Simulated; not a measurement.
{"formula": "Bi3Mn2O7", "space_group": "P2_1", "property": "Bader charges", "method": {"name": "r²SCAN+U (U = 1.7 eV on Mn), with Bader's analysis of the density", "program": "our DFT code", "known_error": "In our tests on over 100 crystals, our DFT code's and VASP's mean charges of an element differed by 0.01 e in the median, and by about 0.3 e at most, in perchlorates, where our DFT code's match a calculation with all the electrons."}, "notes": ["Sites are numbered by element in the order of the structure's list, and are given only where an element's atoms differ by 0.05 e or more.", "A Bader charge is not an oxidation state: in a salt it's usually smaller, and in an alloy it also counts how the atoms share the space.", "Our own script averages the atoms' charges, and gives any maximum of the density on a bond between two like atoms of a non-metal or metalloid to those atoms.", "The values leave out spin–orbit coupling.", "The remaining notes are on the crystal's structure and ground state.", "In our tests on oxides, the gap in r²SCAN with a U missed measured ones by 0.5 eV on average, and was about as often too wide as too narrow.", "r²SCAN+U can choose the wrong magnetic order, or give one to a crystal that really has none."], "caution": "The crystal's structure or ground state is in some doubt; see the notes after the results.", "values": {"mean_charges_e": {"Bi": 1.88, "Mn": 1.64, "O": -1.28}, "charges_of_unlike_sites_e": {"Bi1": 1.93, "Bi2": 1.83, "Bi3": 1.89, "Mn1": 1.76, "Mn2": 1.52}, "mean_basin_volumes_Å3": {"Bi": 19.7, "Mn": 9.8, "O": 13.8}}, "structure": {"cell": {"a": 5.644, "b": 6.008, "c": 10.722, "beta": 105.64}, "sites": [["Bi", "2a", 0.0195, 0, 0.1479], ["Bi", "2a", 0.257, 0.111, 0.5364], ["Bi", "2a", 0.489, 0.0702, 0.8819], ["Mn", "2a", 0.1554, 0.4833, 0.3038], ["Mn", "2a", 0.3827, 0.5507, 0.7002], ["O", "2a", -0.1333, 0.1705, 0.9652], ["O", "2a", 0.0755, 0.7445, 0.6996], ["O", "2a", 0.0727, 0.2099, 0.6771], ["O", "2a", 0.3082, 0.4515, 0.5065], ["O", "2a", 0.3414, 0.2795, 0.2288], ["O", "2a", 0.3886, 0.4342, 0.8904], ["O", "2a", 0.4181, 0.6977, 0.2972]], "relaxed_in": "r²SCAN+U (U = 1.7 eV on Mn)", "starting_structure": "a calculated one from the Materials Project"}, "ground_state": {"method": "r²SCAN+U", "program": "our DFT code", "energy_above_hull_meV_per_atom": 59, "magnetic_order": "antiferromagnetic"}, "notes_on_the_results": {"notes": ["The remaining notes are on the crystal's structure and ground state.", "The crystal's relaxation moved far from the starting structure.", "In rougher runs, whose k-points may differ, another magnetic order lies only 1.8 meV per Mn below the one that is given, and has a gap in r²SCAN+U that is about 0.4 eV wider."]}, "run_times": {"this_property": ["Our DFT code, r²SCAN+U single point with Bader charges (24 atoms, 108 k-points, spin-polarised): 1.9 min on 16 vCPUs (AMD EPYC)."]}}